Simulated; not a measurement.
{"formula": "Sr8MgAg2", "space_group": "C2/m", "property": "relaxed structure and formation energy", "method": {"name": "r²SCAN", "program": "dft", "known_error": "On alloys and other crystals with few anions or none in our tests, it missed measured formation enthalpies by 0.05 eV per atom and volumes by 1.5% on average. Its competing phases and elements may have used any of our builds. Put on one zero, their energies agreed within 0.13 meV per atom in nine of ten, but about one magnetic run in fifty ended in another state."}, "notes": ["A learned potential took the relaxation's first steps, and DFT finished it. No distortion of lower symmetry was looked for, except any that an order of spins or orbitals brings, so the crystal may be unstable against one.", "The hull is built from a list of measured and predicted phases of these elements, in the same method. Most of those were relaxed by a learned potential and then loosely by DFT, which in a few left the potential's cell as it was.", "In our tests the cohesive energies of 22 transition metals missed by 0.4 eV per atom on average, and a compound carries its elements' errors in proportion.", "The states at the Fermi level are averaged over about 0.1 eV.", "A label such as Sr1 counts that element's sites, in the structure's order.", "The formation energy is relative to fcc Sr (ferromagnetic in r²SCAN, unlike the real metal; the moments lower that metal by about 8 meV per Sr atom), hcp Mg and fcc Ag.", "Our list of phases has no other structure of this formula, so none was compared."], "caution": "Some of these results are doubtful; see the notes after them.", "structure": {"cell": {"a": 10.184, "b": 14.95, "c": 6.428, "beta": 104.35}, "sites": [["Sr", "4g", 0, 0.2434, 0], ["Sr", "4i", 0.3769, 0, 0.195], ["Sr", "8j", 0.1958, 0.1299, 0.5876], ["Mg", "2a", 0, 0, 0], ["Ag", "4h", 0, 0.3149, 0.5]], "relaxed_in": "r²SCAN", "before_relaxation": {"source": "a calculated one from the Alexandria database", "space_group": "C2/m", "cell": {"a": 10.148, "b": 15.04, "c": 6.431, "beta": 105.04}, "sites": [["Sr", "4g", 0, 0.2408, 0], ["Sr", "4i", 0.3774, 0, 0.1925], ["Sr", "8j", 0.1974, 0.1289, 0.5867], ["Mg", "2a", 0, 0, 0], ["Ag", "4h", 0, 0.3136, 0.5]]}}, "values": {"formation_energy_eV_per_atom": -0.061, "energy_above_hull_meV_per_atom": 66, "cohesive_energy_eV_per_atom": 2.04, "band_gap_eV": 0.0, "states_at_fermi_level_per_eV_per_atom": 0.83, "unenhanced_sommerfeld_coefficient_mJ_per_K2_per_mol_of_atoms": 1.96, "density_g_per_cm3": 3.3, "volume_Å3_per_atom": 43.09, "magnetic_order": "none", "dimensions_of_bonding": 3, "is_polar": false, "nearest_neighbours_Å": {"Sr–Ag": 3.37, "Sr–Mg": 3.64}, "neighbours": {"Sr1": "2 Ag at 3.39 Å, 1 Mg at 3.64 Å and 8 Sr at 4.02 to 4.32 Å", "Sr2": "2 Ag at 3.44 Å, 1 Mg at 3.73 Å and 8 Sr at 3.96 to 4.34 Å", "Sr3": "2 Ag at 3.37 and 3.39 Å (107° apart), 8 Sr at 3.87 to 4.34 Å and 2 Mg at 4.17 and 4.28 Å", "Mg": "12 Sr at 3.64 to 4.28 Å [cuboctahedron]", "Ag": "8 Sr (2 at 3.37, 4 at 3.39 and 2 at 3.44 Å) [square antiprism]"}, "energy_above_that_mixture_meV_per_atom": 66}, "notes_on_the_results": {"notes": ["In a separate calculation of its elastic constants at 0 K, a strain lowered the structure's energy, so it came out mechanically unstable. These values are for it undistorted.", "No moments survive from a start with parallel spins. The first, coarse run had moments, which died in the relaxation."]}, "run_times": {"relaxation_and_ground_state": ["The learned potential PET-MAD, first guess at the structure, which DFT may not use (11 atoms): 12 s on 4 vCPUs (AMD EPYC).", "r²SCAN single point, 2 runs (11 atoms): 15 s (80 k-points, light settings) and 36 s (24 k-points, spin-polarised) on 4 vCPUs (AMD EPYC).", "r²SCAN single point (11 atoms, 80 k-points, spin-polarised, light settings): 14 s on 16 vCPUs (AMD EPYC).", "r²SCAN relaxation, 3 runs (11 atoms): from 15 s (200 k-points, 2 steps) to 1.8 min (96 k-points, spin-polarised, 5 steps) on 16 vCPUs (AMD EPYC), summing to 3.7 min.", "r²SCAN single point with band energies (11 atoms, 96 k-points, bands at 172 k-points): 12 s on 16 vCPUs (AMD EPYC).", "Together these used 70 vCPU-minutes."]}}